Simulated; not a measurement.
{"formula": "Sr3InRhO6", "space_group": "R-3c", "property": "spin–orbit splittings at the band edges", "method": {"name": "r²SCAN with spin–orbit coupling", "program": "dft", "known_error": "In our tests on 11 semiconductors with no atom heavier than tellurium, r²SCAN's split-off energies were typically 5% under the measured ones (in Carrier and Wei, arXiv:cond-mat/0403409), while its gaps are usually too narrow, and its spin splittings have had only one test against measurement (Sakano et al., arXiv:1205.3005)."}, "notes": ["The bands, and so the gap, were made self-consistent with spin–orbit coupling, with no atom moved.", "The crystal has an inversion, which with time reversal keeps every level twofold, so no band's spins are split.", "Coordinates of k are in the reciprocal axes of the conventional cell.", "The remaining notes are on the crystal's structure and ground state.", "The gap of an oxide of Zn, Cd, In or tetravalent Sn in r²SCAN is often half the real one."], "values": {"r²SCAN_gap_without_the_coupling_eV": 2.16, "r²SCAN_gap_with_the_coupling_eV": 2.13, "valence_top_at": "zone-boundary point k = (0.5, 0.5, 0)", "conduction_bottom_at": "Γ", "valence_spin_splitting_meV": 0, "valence_spin_splitting_coefficient_α_eV_Å": 0, "conduction_spin_splitting_meV": 0, "conduction_spin_splitting_coefficient_α_eV_Å": 0}, "structure": {"cell": {"a": 9.632, "c": 11.426}, "sites": [["Sr", "18e", 0.3692, 0, 0.25], ["In", "6a", 0, 0, 0.25], ["Rh", "6b", 0, 0, 0], ["O", "36f", 0.0206, 0.1748, 0.385]], "relaxed_in": "r²SCAN", "starting_structure": "a calculated one from the Materials Project"}, "ground_state": {"method": "r²SCAN", "program": "dft", "energy_above_hull_meV_per_atom": 0, "magnetic_order": "none"}, "notes_on_the_results": {"notes": ["Without the coupling, neither edge is a threefold level that lies clear of the other bands, so no split-off energy is given."]}, "run_times": {"this_property": ["r²SCAN+SOC single point with band energies (22 atoms, 32 k-points, with a search for the band edges): 2.4 min on 16 vCPUs (AMD EPYC)."]}}